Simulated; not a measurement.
{"formula": "CaSnGeO5", "space_group": "C2/c", "property": "spin–orbit splittings at the band edges", "method": {"name": "r²SCAN with spin–orbit coupling", "program": "dft", "known_error": "In our tests on 11 semiconductors with no atom heavier than tellurium, r²SCAN's split-off energies were typically 5% under the measured ones (in Carrier and Wei, arXiv:cond-mat/0403409), while its gaps are usually too narrow, and its spin splittings have had only one test against measurement (Sakano et al., arXiv:1205.3005)."}, "notes": ["The bands, and so the gap, were made self-consistent with spin–orbit coupling, with no atom moved.", "The crystal has an inversion, which with time reversal keeps every level twofold, so no band's spins are split.", "The remaining notes are on the crystal's structure and ground state.", "The gap in r²SCAN is typically 20 to 30% too narrow, by our tests."], "structure": {"cell": {"a": 6.788, "b": 9.097, "c": 7.264, "beta": 113.49}, "sites": [["Ca", "4e", 0, 0.3324, 0.25], ["Sn", "4a", 0, 0, 0], ["Ge", "4e", 0, 0.6807, 0.25], ["O", "4e", 0, 0.085, 0.25], ["O", "8f", 0.1132, 0.2098, 0.6179], ["O", "8f", 0.1796, 0.4417, 0.9232]], "relaxed_in": "r²SCAN", "starting_structure": "a calculated one from the Alexandria database"}, "values": {"r²SCAN_gap_without_the_coupling_eV": 3.43, "r²SCAN_gap_with_the_coupling_eV": 3.44, "valence_top_at": "Γ", "conduction_bottom_at": "Γ", "valence_spin_splitting_meV": 0, "valence_spin_splitting_coefficient_α_eV_Å": 0, "conduction_spin_splitting_meV": 0, "conduction_spin_splitting_coefficient_α_eV_Å": 0}, "ground_state": {"method": "r²SCAN", "program": "dft", "energy_above_hull_meV_per_atom": 0, "magnetic_order": "none"}, "notes_on_the_results": {"notes": ["Without the coupling, neither edge is a threefold level that lies clear of the other bands, so no split-off energy is given."]}, "run_times": {"this_property": ["r²SCAN+SOC single point with band energies (16 atoms, 48 k-points, with a search for the band edges over many further k-points): 14 s on 16 vCPUs (AMD EPYC)."]}}